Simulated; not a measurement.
{"material": "amorphous Ge₆Se₉₄", "family": "infrared chalcogenide glasses", "design": {"base": "Se", "second": "Ge", "second_percent": 6, "third": null, "third_percent": 0, "fourth": null, "fourth_percent": 0}, "nominal_atomic_percent": {"Ge": 6.0, "Se": 94.0}, "method": "One cell of this glass, which learned potentials quenched from the melt and DFT then relaxed. One cell's values scatter about the glass's. The melts were cooled under a load, which was chosen to bring six trial glasses near their measured densities. So fast a quench leaves more disorder than a real glass has, and the composition may really crystallise or unmix. VASP then calculated the cells in r²SCAN+rVV10 at one k-point, without spin. A cell counts as relaxed if no force is over 0.15 eV/Å. A learned potential proposes how the ions follow a strain or a field, and directions in which it slides are pinned. That can leave one cell's modulus a fifth too high. The moduli are Voigt's averages, an upper bound. Neighbours are counted within 0.4 Å of the sum of their covalent radii but not across four-membered rings, and their means are over the atoms. The mean bond length averages each kind of bond's median. The formation energy is from the elements' crystals and molecules, whose runs had their own cutoff and k-meshes, with no correction. The electrons' responses are plain r²SCAN's. The spectrum is of independent electrons on a finer mesh, with the empty bands raised by HSE06's shift. Tauc's line is fitted where α is 100,000 to 400,000 per cm. The index is at 1550 nm, from that spectrum alone. The index leaves out the defects' absorption, below the Tauc gap or under 0.25 eV in r²SCAN. A nearly gapless cell's index can be a fifth from the others'.", "check_against_measurements": {"summary": "Against measurements on chalcogenide films and glasses, this method's mean error, and its root-mean-square error in a change, were: density 3% low and 4% (32 cases, and 1 with no value); Young's modulus 14% low and 20% (32 cases); index 7% high and 11% (18 cases); dielectric constant κ 4% high and 24% (8 cases, and 2 with no value); Tauc gap 22% low and 29% (27 cases). Over amorphous materials of all sorts, they were 1% high and 2% for 50 bond lengths, and 1% high and 13% for 53 coordination numbers. Between like materials the Tauc gap did no better than predicting no change. There were too few cases to judge dielectric constant κ. No formation energy or thermal conductivity was compared.", "properties": {"density": {"bar": "met", "least_change_taken_as_resolved": "10%"}, "Young's modulus": {"bar": "missed, with an error in a change of 20%, against a bar of 13% and 44% for predicting no change", "least_change_taken_as_resolved": "22%"}, "refractive index": {"bar": "missed, with an error in a change of 11%, against a bar of 3.5% and 22% for predicting no change", "least_change_taken_as_resolved": "13%"}, "mean bond length": {"bar": "missed, with an error in a change of 2.7% among films, against a bar of 2% and 22% for predicting no change", "least_change_taken_as_resolved": "4%"}, "mean coordination number": {"bar": "missed, with an error in a change of 13% (15% among films), against a bar of 10% and 69% for predicting no change", "least_change_taken_as_resolved": "17%"}}, "failed": {"Tauc gap, between like materials": "an error in a change of 29%, against a bar of 9% and 24% for predicting no change"}}, "atoms_in_the_cell": {"Ge": 6, "Se": 94}, "density_g_per_cm3": 4.185, "youngs_modulus_gpa": 11.752, "mean_coordination": 2.12, "mean_bond_length_angstrom": 2.364, "formation_energy_ev_per_atom": 0.033, "static_dielectric_constant": 7.569, "refractive_index": 2.571, "tauc_gap_ev": 1.549, "bulk_modulus_gpa": 10.595, "shear_modulus_gpa": 4.468, "electronic_dielectric_constant": 6.504, "hse06_gap_between_levels_at_gamma_ev": 1.907, "failures": [], "structure_from_the_learned_potential": {"cubic_cell_side_angstrom": 14.591, "positions_angstrom": {"Ge": [[4.171, 11.337, 12.248], [8.539, 2.588, 11.207], [8.734, 5.712, 9.25], [13.278, 4.368, 4.105], [10.834, 1.88, 0.448], [11.733, 1.051, 3.263]], "Se": [[1.69, 6.583, 11.927], [4.582, 3.077, 12.423], [1.161, 1.097, 12.223], [7.928, 6.486, 7.163], [10.757, 4.027, 13.981], [1.301, 13.721, 5.418], [7.599, 12.247, 3.204], [2.129, 0.575, 7.114], [12.98, 4.827, 1.751], [11.085, 5.271, 9.072], [4.388, 6.636, 9.417], [3.01, 9.733, 13.62], [1.41, 13.27, 0.287], [6.525, 8.316, 13.722], [11.731, 5.667, 5.332], [7.933, 0.249, 5.655], [8.993, 9.779, 5.688], [11.307, 13.478, 4.101], [9.87, 0.453, 13.339], [4.362, 0.971, 6.753], [13.822, 11.183, 9.858], [0.443, 11.215, 0.741], [14.039, 7.265, 7.924], [5.45, 13.887, 8.191], [0.446, 6.245, 13.967], [10.216, 11.209, 9.073], [4.057, 3.765, 2.51], [1.778, 2.269, 10.294], [2.778, 14.044, 2.057], [5.67, 9.987, 10.99], [10.987, 3.008, 8.544], [2.737, 10.397, 3.729], [5.397, 2.203, 1.321], [12.015, 7.476, 3.873], [7.131, 10.741, 1.448], [6.861, 11.929, 10.352], [9.622, 1.837, 2.485], [7.296, 12.094, 14.128], [13.397, 7.722, 10.132], [4.424, 4.978, 7.854], [7.863, 2.545, 6.244], [9.01, 11.318, 11.045], [7.378, 3.797, 9.545], [5.512, 10.72, 5.779], [13.102, 13.589, 12.687], [2.89, 8.189, 2.977], [4.27, 7.863, 12.966], [8.634, 4.756, 3.25], [14.585, 13.239, 9.13], [10.129, 14.105, 6.061], [14.147, 2.567, 9.446], [10.954, 13.045, 13.686], [3.835, 1.735, 14.223], [10.075, 6.902, 12.411], [10.785, 1.968, 10.649], [5.136, 1.476, 10.79], [6.903, 3.633, 4.412], [8.296, 7.012, 3.824], [10.272, 9.783, 14.519], [1.571, 4.3, 14.513], [14.484, 10.763, 6.386], [12.954, 2.164, 4.969], [1.225, 0.49, 3.491], [12.591, 13.957, 8.003], [7.488, 11.068, 6.981], [2.083, 4.313, 7.909], [11.209, 6.383, 1.938], [14.0, 11.528, 12.244], [2.499, 7.743, 6.482], [10.848, 13.539, 9.441], [3.857, 12.29, 8.63], [9.699, 8.108, 7.12], [4.007, 7.096, 4.736], [11.864, 9.841, 1.661], [0.747, 8.561, 11.164], [7.182, 0.656, 11.554], [11.361, 8.831, 12.622], [8.36, 7.399, 10.867], [3.847, 8.635, 8.087], [6.923, 6.577, 0.586], [0.424, 10.719, 4.094], [1.757, 3.436, 5.782], [13.783, 4.07, 11.21], [0.953, 5.105, 4.318], [5.175, 12.963, 13.692], [13.921, 2.557, 12.987], [8.518, 3.795, 13.32], [5.569, 12.562, 4.282], [12.991, 8.976, 6.713], [2.813, 12.654, 10.74], [3.575, 5.306, 0.882], [6.295, 7.457, 2.702], [12.911, 11.912, 1.678], [12.932, 1.046, 1.211]]}}, "structure_relaxed_by_dft": {"cubic_cell_side_angstrom": 14.609, "positions_angstrom": {"Ge": [[4.293, 11.385, 12.389], [8.524, 2.688, 11.227], [8.865, 5.816, 9.251], [13.332, 4.338, 4.094], [10.734, 1.909, 0.606], [11.842, 0.997, 3.354]], "Se": [[1.833, 6.74, 11.976], [4.714, 3.13, 12.566], [0.978, 0.919, 12.229], [7.967, 6.611, 7.21], [10.625, 4.046, 14.143], [1.467, 13.612, 5.172], [7.574, 12.323, 3.149], [1.933, 0.448, 6.967], [12.998, 4.798, 1.732], [11.175, 5.254, 9.024], [4.234, 6.882, 9.392], [3.338, 9.767, 13.889], [1.426, 12.88, 0.107], [6.775, 8.292, 13.757], [11.819, 5.672, 5.348], [7.933, 0.078, 5.766], [8.945, 9.885, 5.624], [11.406, 13.412, 4.146], [9.532, 0.593, 13.605], [4.151, 1.063, 7.026], [13.467, 11.167, 10.08], [0.366, 10.92, 0.795], [14.089, 7.38, 7.857], [5.26, 13.815, 8.227], [0.646, 6.41, 14.061], [10.118, 11.356, 8.76], [4.247, 3.869, 2.505], [1.65, 1.913, 10.242], [2.786, 13.807, 1.814], [5.744, 10.107, 10.992], [10.939, 2.965, 8.616], [2.797, 10.312, 3.531], [5.373, 2.046, 1.408], [12.067, 7.464, 3.842], [7.17, 10.72, 1.446], [6.937, 12.079, 10.392], [9.701, 1.841, 2.745], [7.42, 11.995, 14.108], [13.529, 7.572, 10.097], [4.315, 5.095, 7.983], [7.731, 2.328, 6.443], [9.114, 11.288, 10.839], [7.398, 3.991, 9.602], [5.412, 10.696, 5.626], [12.762, 13.837, 12.712], [3.02, 8.108, 2.82], [4.51, 7.932, 13.0], [8.492, 4.683, 3.513], [14.603, 12.806, 8.963], [10.205, 14.097, 6.079], [14.067, 2.523, 9.489], [10.673, 13.187, 13.772], [3.858, 1.705, 14.287], [10.209, 6.86, 12.459], [10.788, 2.09, 10.792], [5.101, 1.632, 10.826], [6.769, 3.513, 4.645], [8.23, 6.976, 4.001], [10.293, 9.859, 14.377], [1.737, 4.429, 14.506], [0.131, 10.846, 6.256], [13.162, 2.113, 4.994], [1.315, 0.364, 3.219], [12.692, 14.036, 7.977], [7.336, 11.088, 6.9], [2.002, 4.361, 7.931], [11.203, 6.314, 1.984], [13.745, 11.771, 12.392], [2.43, 7.776, 6.337], [10.974, 13.572, 9.399], [3.634, 12.313, 8.827], [9.704, 8.282, 7.119], [3.992, 7.002, 4.703], [11.603, 10.026, 1.711], [0.776, 8.633, 11.16], [7.212, 0.706, 11.333], [11.561, 8.756, 12.709], [8.597, 7.516, 10.87], [3.776, 8.787, 7.885], [7.064, 6.582, 0.668], [0.485, 10.623, 3.9], [1.79, 3.561, 5.766], [13.956, 4.082, 11.259], [0.962, 5.168, 4.235], [5.381, 13.07, 13.694], [13.934, 2.588, 13.024], [8.396, 3.761, 13.406], [5.495, 12.575, 4.151], [13.111, 9.279, 6.822], [2.719, 12.609, 11.015], [3.883, 5.267, 0.713], [6.336, 7.515, 2.742], [12.879, 11.94, 1.472], [12.855, 0.994, 1.199]]}}, "run_times": ["melt and quench on a learned NEP in LAMMPS, and an anneal on PET-MAD-S 1.6, 6 runs (100 atoms): 904 to 954 s each on 4 vCPUs (AMD EPYC).", "r²SCAN+rVV10 relaxation in VASP, 6 runs (100 atoms): 637 to 1,082 s each on 16 vCPUs (AMD EPYC, Intel Xeon).", "r²SCAN response to a field in VASP, 2 runs (100 atoms): 2,117 to 2,390 s each on 16 vCPUs (AMD EPYC).", "r²SCAN+rVV10 force constants in VASP, 2 runs (100 atoms): 416 to 442 s each on 16 vCPUs (Intel Xeon).", "r²SCAN+rVV10 elastic constants in VASP, 6 runs (100 atoms): 895 to 1,852 s each on 16 vCPUs (AMD EPYC, Intel Xeon).", "HSE06 levels in VASP, 4 runs (100 atoms): 162 to 1,899 s each on 16 vCPUs (AMD EPYC, Intel Xeon).", "r²SCAN optical spectrum in VASP, 4 runs (100 atoms): 315 to 759 s each on 16 vCPUs (AMD EPYC, Intel Xeon).", "r²SCAN response to a field in VASP, with no result, 2 runs: 88 to 89 s each on 16 vCPUs (Intel Xeon)."]}